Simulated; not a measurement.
{"material": "amorphous Si₈₅C₁₅ at 2.412 g/cm³", "family": "covalent amorphous films", "design": {"base": "Si", "second": "C", "second_percent": 15, "third": null, "third_percent": 0, "fourth": null, "fourth_percent": 0, "packing": 101}, "nominal_atomic_percent": {"C": 15.0, "Si": 85.0}, "method": "One cell of this glass, which learned potentials quenched from the melt and DFT then relaxed. One cell's values scatter about the glass's. Springs hindered gas molecules from forming while it was hot, and where there is Si they also hinder any O from bonding to C or H. The density is an input. So fast a quench leaves far more dangling bonds than a real film has, and the composition may really crystallise or unmix. VASP then calculated the cells in r²SCAN+rVV10 at one k-point, without spin. A cell counts as relaxed if no force is over 0.15 eV/Å. A learned potential proposes how the ions follow a strain or a field, and directions in which it slides are pinned. That can leave one cell's modulus a fifth too high. The moduli are Voigt's averages, an upper bound. Neighbours are counted within 0.4 Å of the sum of their covalent radii but not across four-membered rings, and their means are over the atoms other than hydrogen. The mean bond length averages each kind of bond's median, and leaves out bonds to hydrogen. The formation energy is from the elements' crystals and molecules, whose runs had their own cutoff and k-meshes, with no correction. The electrons' responses are plain r²SCAN's. The spectrum is of independent electrons on a finer mesh, with the empty bands raised by HSE06's shift. The index is at 633 nm, from ε∞ in a finite field, with that spectrum's dispersion. A defect's absorption can pull a cell's index below √ε∞.", "check_against_measurements": {"summary": "Against measurements on deposited films, at their measured densities, this method's mean error, and its root-mean-square error in a change, were: Young's modulus 15% high and 31% (9 cases, and 4 with no value); index 31% high and 76% (10 cases, and 7 with no value); dielectric constant κ 4% low and 23% (13 cases, and 1 with no value). Over amorphous materials of all sorts, they were 1% high and 2% for 50 bond lengths, and 1% high and 13% for 53 coordination numbers. The index did no better than predicting no change. No formation energy or thermal conductivity was compared.", "properties": {"Young's modulus": {"bar": "missed, with an error in a change of 31%, against a bar of 22% and 143% for predicting no change", "least_change_taken_as_resolved": "37%"}, "dielectric constant κ": {"bar": "missed, with an error in a change of 23%, against a bar of 15% and 40% for predicting no change", "least_change_taken_as_resolved": "27%"}, "mean bond length": {"bar": "missed, with an error in a change of 2.7% among films, against a bar of 2% and 22% for predicting no change", "least_change_taken_as_resolved": "4%"}, "mean coordination number": {"bar": "missed, with an error in a change of 13% (15% among films), against a bar of 10% and 69% for predicting no change", "least_change_taken_as_resolved": "17%"}}, "failed": {"refractive index": "an error in a change of 76%, against a bar of 3.5% and 18% for predicting no change"}}, "atoms_in_the_cell": {"C": 15, "Si": 85}, "density_g_per_cm3": 2.412, "youngs_modulus_gpa": 130.562, "mean_coordination": 3.94, "mean_bond_length_angstrom": 2.238, "formation_energy_ev_per_atom": 0.266, "pressure_gpa": -3.236, "bulk_modulus_gpa": 76.204, "shear_modulus_gpa": 53.754, "failures": [], "structure_from_the_learned_potential": {"cubic_cell_side_angstrom": 12.091, "positions_angstrom": {"C": [[4.131, 5.787, 5.801], [2.569, 6.276, 3.505], [1.704, 3.918, 5.503], [0.576, 4.093, 2.542], [0.361, 5.108, 8.146], [11.908, 8.283, 8.472], [11.718, 7.115, 3.119], [3.663, 8.922, 6.223], [1.138, 7.047, 5.948], [2.836, 6.826, 8.447], [0.568, 10.172, 6.216], [10.363, 7.823, 5.988], [1.618, 6.432, 0.532], [1.88, 9.216, 3.71], [10.972, 4.889, 5.175]], "Si": [[6.396, 9.958, 1.549], [11.087, 3.685, 1.57], [7.521, 11.865, 2.147], [7.333, 9.048, 6.366], [0.469, 9.734, 0.816], [8.305, 0.948, 7.285], [6.228, 2.851, 2.543], [3.087, 2.636, 5.098], [8.484, 2.145, 9.358], [8.9, 1.874, 5.184], [0.821, 9.126, 9.836], [1.677, 1.307, 0.191], [12.024, 11.354, 4.824], [4.278, 5.503, 3.862], [10.367, 10.186, 3.745], [11.873, 0.713, 10.939], [2.936, 8.482, 9.35], [10.854, 2.435, 9.706], [11.364, 2.369, 7.407], [12.077, 4.552, 9.963], [0.162, 3.657, 4.423], [7.093, 7.069, 11.774], [0.422, 7.665, 11.788], [9.806, 11.609, 1.956], [1.838, 8.826, 5.531], [2.299, 5.72, 5.31], [4.475, 10.726, 0.261], [3.578, 10.021, 7.768], [7.279, 4.013, 10.279], [9.428, 9.418, 10.952], [9.772, 1.873, 1.918], [9.066, 8.387, 4.734], [4.188, 8.738, 11.216], [4.093, 7.253, 7.008], [9.285, 5.152, 1.638], [6.939, 1.059, 3.963], [3.115, 3.092, 8.7], [6.232, 7.583, 8.013], [4.633, 2.649, 6.935], [1.926, 4.89, 11.542], [7.718, 10.517, 9.746], [11.555, 6.717, 5.014], [11.244, 1.521, 5.198], [2.292, 11.306, 1.172], [8.849, 10.6, 7.558], [2.895, 0.31, 5.245], [3.137, 8.019, 2.943], [0.141, 8.911, 2.974], [4.991, 0.22, 10.677], [2.014, 3.335, 1.425], [7.338, 0.634, 10.745], [3.465, 5.334, 9.572], [7.657, 4.63, 3.186], [1.001, 6.824, 7.828], [7.64, 5.716, 6.114], [8.689, 5.446, 11.504], [5.973, 0.728, 7.208], [1.719, 11.349, 7.189], [9.792, 7.253, 2.608], [1.251, 3.63, 7.357], [1.238, 11.634, 9.5], [10.271, 7.756, 9.305], [1.044, 5.966, 2.382], [8.366, 8.601, 0.868], [5.245, 11.946, 5.194], [10.878, 4.713, 7.133], [3.942, 3.3, 2.994], [11.172, 9.254, 7.025], [5.389, 5.814, 0.758], [6.156, 6.395, 2.921], [9.101, 4.265, 5.022], [1.921, 11.117, 3.509], [5.253, 9.588, 5.323], [2.913, 1.224, 10.255], [7.679, 1.671, 0.77], [9.464, 6.672, 7.305], [5.496, 4.789, 6.703], [6.305, 8.546, 10.131], [5.834, 5.417, 8.974], [3.367, 7.196, 0.726], [5.437, 8.6, 3.233], [5.674, 3.429, 12.053], [5.438, 11.145, 8.712], [10.808, 11.001, 12.011], [10.795, 6.24, 10.926]]}}, "structure_relaxed_by_dft": {"cubic_cell_side_angstrom": 12.091, "positions_angstrom": {"C": [[4.144, 5.796, 5.788], [2.568, 6.274, 3.492], [1.719, 3.915, 5.498], [0.591, 4.079, 2.523], [0.356, 5.099, 8.149], [11.899, 8.297, 8.466], [11.71, 7.113, 3.114], [3.666, 8.946, 6.23], [1.138, 7.046, 5.947], [2.837, 6.827, 8.444], [0.568, 10.183, 6.22], [10.35, 7.809, 6.007], [1.625, 6.448, 0.515], [1.88, 9.222, 3.712], [10.976, 4.88, 5.171]], "Si": [[6.383, 9.922, 1.574], [11.101, 3.649, 1.556], [7.542, 11.778, 2.229], [7.325, 9.076, 6.398], [0.458, 9.753, 0.857], [8.303, 0.94, 7.282], [6.233, 2.833, 2.452], [3.099, 2.633, 5.091], [8.472, 2.171, 9.34], [8.883, 1.892, 5.205], [0.817, 9.125, 9.829], [1.67, 1.31, 0.183], [11.994, 11.349, 4.819], [4.271, 5.496, 3.85], [10.339, 10.129, 3.801], [11.845, 0.725, 10.962], [2.928, 8.479, 9.37], [10.844, 2.437, 9.698], [11.379, 2.37, 7.404], [12.081, 4.554, 9.967], [0.169, 3.652, 4.417], [7.112, 7.086, 11.773], [0.438, 7.707, 11.793], [9.817, 11.524, 2.021], [1.838, 8.831, 5.532], [2.305, 5.722, 5.308], [4.488, 10.74, 0.288], [3.602, 10.017, 7.805], [7.268, 4.024, 10.258], [9.414, 9.404, 10.947], [9.861, 1.79, 1.869], [9.003, 8.298, 4.76], [4.186, 8.751, 11.231], [4.098, 7.266, 7.003], [9.291, 5.118, 1.578], [6.926, 1.087, 3.952], [3.138, 3.076, 8.672], [6.224, 7.612, 8.045], [4.67, 2.666, 6.906], [1.939, 4.889, 11.528], [7.71, 10.561, 9.755], [11.547, 6.713, 5.019], [11.231, 1.511, 5.196], [2.284, 11.317, 1.189], [8.881, 10.61, 7.572], [2.881, 0.317, 5.264], [3.135, 8.024, 2.957], [0.132, 8.916, 2.997], [5.005, 0.252, 10.703], [2.049, 3.329, 1.416], [7.354, 0.669, 10.755], [3.471, 5.322, 9.566], [7.684, 4.589, 3.113], [0.993, 6.821, 7.827], [7.674, 5.758, 6.071], [8.694, 5.446, 11.466], [5.985, 0.731, 7.179], [1.727, 11.347, 7.201], [9.784, 7.224, 2.589], [1.267, 3.626, 7.351], [1.206, 11.642, 9.506], [10.271, 7.757, 9.305], [1.045, 5.964, 2.371], [8.382, 8.596, 0.88], [5.225, 11.953, 5.174], [10.867, 4.711, 7.131], [3.955, 3.295, 2.982], [11.174, 9.253, 7.009], [5.387, 5.889, 0.736], [6.167, 6.356, 2.933], [9.091, 4.271, 4.987], [1.893, 11.128, 3.525], [5.25, 9.592, 5.314], [2.912, 1.208, 10.245], [7.706, 1.542, 0.833], [9.456, 6.654, 7.342], [5.517, 4.809, 6.699], [6.296, 8.583, 10.158], [5.834, 5.424, 8.957], [3.363, 7.233, 0.74], [5.441, 8.56, 3.252], [5.55, 3.577, 11.996], [5.416, 11.199, 8.734], [10.779, 10.996, 12.021], [10.807, 6.258, 10.924]]}}, "run_times": ["melt and quenches on learned NEPs in LAMMPS, and an anneal on PET-MAD-S 1.6, 6 runs (100 atoms): 3,216 to 5,868 s each on 4 vCPUs (AMD EPYC).", "r²SCAN+rVV10 relaxation in VASP, 6 runs (100 atoms): 435 to 985 s each on 16 vCPUs (AMD EPYC, Intel Xeon).", "r²SCAN response to a field in VASP, with no result, 3 runs: 54 to 81 s each on 16 vCPUs (AMD EPYC).", "r²SCAN+rVV10 elastic constants in VASP, 6 runs (100 atoms): 599 to 1,181 s each on 16 vCPUs (AMD EPYC, Intel Xeon).", "HSE06 levels in VASP, 4 runs (100 atoms): 76 to 496 s each on 16 vCPUs (AMD EPYC, Intel Xeon).", "r²SCAN optical spectrum in VASP, 4 runs (100 atoms): 333 to 903 s each on 16 vCPUs (AMD EPYC, Intel Xeon).", "r²SCAN response to a field in VASP (100 atoms): 2,493 s on 16 vCPUs (AMD EPYC).", "r²SCAN+rVV10 force constants in VASP (100 atoms): 469 s on 16 vCPUs (AMD EPYC)."]}